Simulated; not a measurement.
{"series": "Core levels after adsorption of the hydrides of Ge, As, Se and Br on bare RuAl(110)", "what_changes": "the element", "about": "These values are gathered from the members' own records, and the series may have further members that aren't given here. A pair of members is compared in the methods that have both. The methods disagree on it if two put it in opposite orders, each by more than any stated margin, and it's otherwise too close to tell if one is within that margin. Signs are counted likewise. A percentage is null where the mean size is within the margin. Agreement between methods doesn't show that they're right.", "quantities": [{"quantity": "shift of the named atom's line from the free molecule's, in eV", "methods_and_checks": ["Plane-wave PAW DFT in VASP 6.6.1, as the difference of total energies with and without a core hole, corrected on a surface for the hole's periodic images. Each functional takes the same structure, which r²SCAN+rVV10 in our DFT code relaxed, mostly from a learned potential's proposal. Each element's binding energies are tied to one measured line, so the functionals' agreement on their size shows little, and it's their changes between members that test them. The runs have a frozen core, and on our test molecules r²SCAN's 2p shifts of Al, Si, P and S were on average 6 to 7% larger than all-electron PySCF's, by up to 0.6 eV, and some metals' were off by as large a share or more. A small shift whose initial- and final-state parts nearly cancel can be off by a larger one. A member with unlike atoms of an element gives the sort that its note names. Unless the quantity names an element, that atom can be of another element from one member to the next, as the one that binds comes first. Outside metals each face has its own zero, its vacuum level, so a change of binding energy between faces includes that of their potentials, and spectra wouldn't show it as it stands. Members can differ in their site and coverage, and their own records have the known errors."], "members": [{"member": "AsH3", "note": "3d5/2 of As in AsH3, bonded to 3 H, and to Ru of the surface; counted from free AsH3's As bonded to 3 H; its sort is unchecked against measurements", "r²SCAN": -1.78, "RPBE": -1.93, "PBEsol": -1.75}, {"member": "HBr", "note": "3d5/2 of Br in HBr, bonded to H, and to Ru of the surface; counted from free HBr's Br bonded to H; its sort is unchecked against measurements", "r²SCAN": -1.86, "RPBE": -2.07, "PBEsol": -1.88}], "agreement": {"margin": 0.1, "all methods": {"on_each_member's_sign": {"agree": 2, "disagree": 0}, "on_each_pair's_order": {"agree": 0, "disagree": 0, "too_close_to_tell": 1}}, "RPBE against r²SCAN": {"on_each_member's_sign": {"agree": 2, "disagree": 0}, "on_each_pair's_order": {"agree": 0, "disagree": 0, "too_close_to_tell": 1}, "mean_difference": -0.18, "mean_absolute_difference_as_percent_of_the_mean_size": 9.9, "mean_absolute_difference_in_changes_between_members_as_percent_of_their_mean_size": null}, "PBEsol against r²SCAN": {"on_each_member's_sign": {"agree": 2, "disagree": 0}, "on_each_pair's_order": {"agree": 0, "disagree": 0, "too_close_to_tell": 1}, "mean_difference": 0.005, "mean_absolute_difference_as_percent_of_the_mean_size": 1.4, "mean_absolute_difference_in_changes_between_members_as_percent_of_their_mean_size": null}}}, {"quantity": "shift from the substrate's own line, of a surface atom that the species has changed, in eV", "methods_and_checks": ["Plane-wave PAW DFT in VASP 6.6.1, as the difference of total energies with and without a core hole, corrected on a surface for the hole's periodic images. Each functional takes the same structure, which r²SCAN+rVV10 in our DFT code relaxed, mostly from a learned potential's proposal. Each element's binding energies are tied to one measured line, so the functionals' agreement on their size shows little, and it's their changes between members that test them. The runs have a frozen core, and on our test molecules r²SCAN's 2p shifts of Al, Si, P and S were on average 6 to 7% larger than all-electron PySCF's, by up to 0.6 eV, and some metals' were off by as large a share or more. A small shift whose initial- and final-state parts nearly cancel can be off by a larger one. A member with unlike atoms of an element gives the sort that its note names. Unless the quantity names an element, that atom can be of another element from one member to the next, as the one that binds comes first. Outside metals each face has its own zero, its vacuum level, so a change of binding energy between faces includes that of their potentials, and spectra wouldn't show it as it stands. Members can differ in their site and coverage, and their own records have the known errors."], "members": [{"member": "AsH3", "note": "3d5/2 of surface Ru bonded to 6 Al and 4 Ru, and to As of the species; its sort is unchecked against measurements", "r²SCAN": 0.22, "RPBE": 0.2, "PBEsol": 0.19}, {"member": "HBr", "note": "3d5/2 of surface Ru bonded to 6 Al and 4 Ru, and to Br of the species; its sort is unchecked against measurements", "r²SCAN": 0.07, "RPBE": 0.06, "PBEsol": 0.08}], "agreement": {"margin": 0.1, "all methods": {"on_each_member's_sign": {"agree": 1, "disagree": 0, "too_close_to_tell": 1}, "on_each_pair's_order": {"agree": 1, "disagree": 0}}, "RPBE against r²SCAN": {"on_each_member's_sign": {"agree": 1, "disagree": 0, "too_close_to_tell": 1}, "on_each_pair's_order": {"agree": 1, "disagree": 0}, "mean_difference": -0.015, "mean_absolute_difference_as_percent_of_the_mean_size": 10.3, "mean_absolute_difference_in_changes_between_members_as_percent_of_their_mean_size": 6.7}, "PBEsol against r²SCAN": {"on_each_member's_sign": {"agree": 1, "disagree": 0, "too_close_to_tell": 1}, "on_each_pair's_order": {"agree": 1, "disagree": 0}, "mean_difference": -0.01, "mean_absolute_difference_as_percent_of_the_mean_size": 13.8, "mean_absolute_difference_in_changes_between_members_as_percent_of_their_mean_size": 26.7}}}]}